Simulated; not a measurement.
{"formula": "Sc2ZnAs", "space_group": "Amm2", "property": "Bader charges", "method": {"name": "r²SCAN, with Bader's analysis of the density", "program": "our DFT code", "known_error": "In our tests on over 100 crystals, our DFT code's and VASP's mean charges of an element differed by 0.01 e in the median, and by about 0.3 e at most, in perchlorates, where our DFT code's match a calculation with all the electrons."}, "notes": ["A Bader charge is not an oxidation state: in a salt it's usually smaller, and in an alloy it also counts how the atoms share the space.", "Our own script averages the atoms' charges, and gives any maximum of the density on a bond between two like atoms of a non-metal or metalloid to those atoms.", "Electrons between the atoms, as in an electride, count as an atom's unless the density has a maximum there."], "values": {"mean_charges_e": {"Sc": 1.48, "Zn": -1.2, "As": -1.76}, "mean_basin_volumes_Å3": {"Sc": 12.4, "Zn": 23.5, "As": 27.7}}, "structure": {"cell": {"a": 3.807, "b": 3.917, "c": 10.177}, "sites": [["Sc", "2a", 0, 0, 0], ["Sc", "2b", 0.5, 0, 0.2833], ["Zn", "2a", 0, 0, 0.7293], ["As", "2b", 0.5, 0, 0.5583]], "relaxed_in": "r²SCAN", "starting_structure": "a calculated one from the Alexandria database"}, "ground_state": {"method": "r²SCAN", "program": "our DFT code", "energy_above_hull_meV_per_atom": 102, "magnetic_order": "none"}, "run_times": {"this_property": ["Our DFT code, r²SCAN single point with Bader charges (4 atoms, 2,880 k-points): 89 s on 4 vCPUs (Intel Xeon)."]}}